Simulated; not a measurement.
{"formula": "Ag4ZnGa3", "space_group": "Immm", "property": "orbital make-up of the electronic states", "method": {"name": "r²SCAN, with Löwdin's projections of the states", "program": "our DFT code", "known_error": "In our tests on 61 crystals, our DFT code and VASP agreed within 0.05 eV on a centre and 1 point on a share nine times in ten, but another choice of orbitals often changes a share by 10 to 60% of itself, and typically moves a centre by 0.1 eV, or by 0.3 for an early metal's d and 0.7 for a metal's p."}, "notes": ["Our DFT code projects the states on free atoms' orbitals, made orthogonal by Löwdin's method, and our own script averages over energy, so counts and shares are approximate.", "A shell's centre is the mean energy of the middle 80% of its filled states, over all its element's atoms, and its marks are the means around their 10% and 90% points. Its count includes its share of the bonds, so a formally empty shell has one too.", "In our tests against measurement (in arXiv:1505.05245 and arXiv:2007.11150), r²SCAN put the d states of Zn and Cd 1.6 to 3.2 eV too high.", "Energies are from the Fermi level, and states are counted down to −12 eV, or −17 for Zn 3d, Ga 4s and Ga 4p. A shell may have gaps between its marks, so its centre is a mean and needn't be a level. Weight in a distant band can pull a mark far out, and the centre too.", "Densities of states are of both spins, and are converged to about 5%, except beside narrow peaks and in dips. Those at the Fermi level are averaged over about 0.1 eV, so beside a steep edge they take in its tail.", "The rest of the states lies in shells that aren't named, such as most elements' outer s, or in no orbital, as between the atoms. Most metals' empty p shells aren't projected on, so their neighbours' counts and shares take in part of that weight."], "structure": {"cell": {"a": 2.909, "b": 5.091, "c": 18.326}, "sites": [["Ag", "4i", 0, 0, 0.1219], ["Ag", "4i", 0, 0, 0.3739], ["Zn", "2b", 0, 0.5, 0.5], ["Ga", "2d", 0.5, 0, 0.5], ["Ga", "4j", 0.5, 0, 0.2475]], "relaxed_in": "r²SCAN", "starting_structure": "a calculated one from the Alexandria database"}, "values": {"filled_shells": {"Ag 4d": {"electrons_per_atom": 9.8, "centre_eV": -5.36, "lower_mark_eV": -6.6, "upper_mark_eV": -4.1}, "Zn 3d": {"electrons_per_atom": 10.0, "centre_eV": -7.78, "lower_mark_eV": -8.1, "upper_mark_eV": -7.1}, "Ga 4s": {"electrons_per_atom": 1.3, "centre_eV": -6.15, "lower_mark_eV": -9.8, "upper_mark_eV": -1.4}, "Ga 4p": {"electrons_per_atom": 2.4, "centre_eV": -3.93, "lower_mark_eV": -8.2, "upper_mark_eV": -0.7}}, "states_at_the_fermi_level_per_eV_per_atom": 0.26, "mean_states_per_eV_per_atom_in_ranges_from_the_fermi_level": {"−1.5 to 0 eV": 0.29, "−0.3 to 0 eV": 0.25, "0 to 0.3 eV": 0.25, "0 to 1.5 eV": 0.3}, "shares_at_the_fermi_level_percent": {"Ga 4p": 46, "Ga 4s": 15, "Ag 4d": 9, "the rest": 29}, "states_at_the_fermi_level_per_eV_per_atom_of_its_element": {"Ag 4d": 0.048, "Zn 3d": 0.007, "Ga 4s": 0.1, "Ga 4p": 0.32}}, "ground_state": {"method": "r²SCAN", "program": "our DFT code", "energy_above_hull_meV_per_atom": 90, "magnetic_order": "none"}, "notes_on_the_results": {"notes": ["Within 1.5 eV of the Fermi level the density of states, per eV and atom and averaged over about 0.1 eV, is highest (0.35) at +0.90 eV. Within 1.5 eV of the Fermi level it is lowest (0.24) at −0.15 eV.", "The remaining notes are on the crystal's structure and ground state.", "The crystal's relaxation began in space group C2/m with 8 atoms in the primitive cell, and ended within 0.03 Å of the higher symmetry of space group Immm."]}, "run_times": {"this_property": ["Our DFT code, r²SCAN single point with density of states (8 atoms, 588 k-points, 4,508-point k-mesh for the density of states): 51 s on 16 vCPUs (AMD EPYC)."]}}